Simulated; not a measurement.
{"formula": "Sc2Ir6P", "space_group": "Fm-3m", "property": "plasma frequency and Fermi velocity", "method": {"name": "r²SCAN", "program": "The DFT code and BoltzTraP2 26.3.1", "known_error": "In our tests on 28 metals, its plasma frequencies missed the measured ones by 13% in the median and were mostly too high, most of all in the magnets Fe and FeSn, at 1.7 and 2.6 times the measured."}, "notes": ["BoltzTraP2 interpolated the bands from 56 irreducible k-points. The sums over the Fermi surface are at 300 K, without spin–orbit coupling. The plasma frequency is Drude's, unscreened. All electrons are taken to have one mean free path λ, which isn't calculated. Correlations that make electrons heavier are left out."], "structure": {"cell": {"a": 8.229}, "sites": [["Sc", "8c", 0.25, 0.25, 0.25], ["Ir", "24e", 0.2677, 0, 0], ["P", "4a", 0, 0, 0]], "relaxed_in": "r²SCAN", "starting_structure": "a calculated one from the Alexandria database"}, "values": {"plasma_frequency_eV": 3.69, "rms_fermi_velocity_1e5_m_per_s": 4.37, "resistivity_times_mean_free_path_1e-16_ohm_m2": 16.2}, "ground_state": {"method": "r²SCAN", "program": "dft", "energy_above_hull_meV_per_atom": 40, "magnetic_order": "none"}, "notes_on_the_results": {"notes": ["On their own k-mesh, these sums have 0.42 states per eV and atom at the Fermi level."]}, "run_times": {"this_property": ["r²SCAN single point with band energies, 2 runs (9 atoms, 7×7×7 k-mesh): 11 s (bands at 29 k-points) and 14 s (bands at 56 k-points) on 4 vCPUs (AMD EPYC).", "r²SCAN single point with band energies (9 atoms, 7×7×7 k-mesh, bands at 320 k-points): 13 s on 16 vCPUs (AMD EPYC).", "BoltzTraP2, band interpolation and Boltzmann transport, 2 runs (9 atoms, 9 bands): 4 s (29 irreducible k-points) and 4 s (56 irreducible k-points) on 4 vCPUs (Intel Xeon).", "Together these used 5.7 vCPU-minutes."]}}